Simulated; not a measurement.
{"formula": "Mn3PS8", "space_group": "R-3m", "property": "Bader charges", "method": {"name": "r²SCAN+rVV10, with Bader's analysis of the density", "program": "our DFT code", "known_error": "In our tests on over 100 crystals, our DFT code's and VASP's mean charges of an element differed by 0.01 e in the median, and by about 0.3 e at most, in perchlorates, where our DFT code's match a calculation with all the electrons."}, "notes": ["Sites are numbered by element in the order of the structure's list, and are given only where an element's atoms differ by 0.05 e or more.", "A Bader charge is not an oxidation state: in a salt it's usually smaller, and in an alloy it also counts how the atoms share the space.", "Our own script averages the atoms' charges, and gives any maximum of the density on a bond between two like atoms of a non-metal or metalloid to those atoms.", "The remaining notes are on the crystal's structure and ground state.", "Without a U, the gap in r²SCAN+rVV10 of a compound with moments on an open d shell can be several times too narrow.", "r²SCAN+rVV10 can choose the wrong magnetic order, or give one to a crystal that really has none."], "structure": {"cell": {"a": 6.658, "c": 17.195}, "sites": [["Mn", "9d", 0.5, 0, 0.5], ["P", "3b", 0, 0, 0.5], ["S", "6c", 0, 0, 0.2434], ["S", "18h", 0.1642, 0.8358, 0.5744]], "relaxed_in": "r²SCAN+rVV10", "starting_structure": "a calculated one from the Alexandria database"}, "values": {"mean_charges_e": {"Mn": 1.31, "P": 1.04, "S": -0.62}, "charges_of_unlike_sites_e": {"S1": -0.68, "S2": -0.6}, "mean_basin_volumes_Å3": {"Mn": 8.8, "P": 10.2, "S": 22.9}}, "ground_state": {"method": "r²SCAN+rVV10", "program": "our DFT code", "energy_above_hull_meV_per_atom": 29, "magnetic_order": "antiferromagnetic"}, "run_times": {"this_property": ["Our DFT code, r²SCAN+rVV10 single point with Bader charges (24 atoms, 108 k-points, spin-polarised): 32 s on 16 vCPUs (AMD EPYC)."]}}